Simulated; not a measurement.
{"guest": "Rh", "face": "hexagonal MoSi₂(10-11)", "about": "Rh in place of Si, from the face inwards. That bears on whether it gathers at the face of a growing film of MoSi2, or is buried in it. The face was cut from the crystal with a = 4.61, c = 6.60 Å, with Si outermost.", "method": "Plane-wave PAW DFT in VASP 6.6.1, with its usual datasets at 450 eV. rev-vdW-DF2 made the structures, from the proposals of the learned potential PET-MAD. RPBE, BEEF-vdW and r²SCAN+rVV10 are single points on those, with all lengths scaled to each one's own lattice. The face is an ideal one, in a small cell with no other defect, and energies are electronic unless they say otherwise. The slab is Mo18Si40, 10.2 Å thick with its lowest 18 atoms held, in a cell of 0.71 nm² by 23.8 Å. Its k-mesh is 3×3 for structures and 4×4 shifted for energies, which are extrapolated from a Gaussian smearing of 0.2 eV, and have a dipole correction. The slab's runs have no spin, and each state was tested for a magnet from one start in rev-vdW-DF2. Against rev-vdW-DF2's, lengths are +0.5% in RPBE, +0.0% in BEEF-vdW, -0.5% in r²SCAN+rVV10. The guest is counted from solid Rh, and the atom that it replaces from solid Si, which needn't be in equilibrium with this compound.", "search": "One Si atom was replaced in each of 4 of its planes. At each site, PET-MAD relaxed 32 starts up to 1.5 Å off the site, and DFT the lowest one or two that stayed within 2.4 Å of it and left the other atoms on theirs. Any structure in which whole planes of the film had slid was set aside, even if lower, since these values are for the unfaulted film. The guest may be lower between the atoms, on top of the face, or where a neighbour has filled the site, none of which is sought here, and nor is any barrier.", "known_errors": ["Our check against measurements, mostly quoted ones, had only lone atoms in pure metals, with no halogen and only two on a lattice site. It added the interstitials' zero-point energies. For the deepest H's energy against the enthalpy of solution in the bulk, in 14 cases (H), rev-vdW-DF2 was off by a mean 0.11 eV (24% of their mean size), and by 21% in the changes between them, which met our mark. The first figure is 42% in RPBE, 52% in BEEF-vdW and 23% in r²SCAN+rVV10. For the face's state against the deepest, beside the enthalpy of segregation, in 15 cases (C, S, Si and H), rev-vdW-DF2 was off by a mean 0.29 eV (23% of their mean size), and by 56% in the changes between them, which missed our mark. The first figure is 25% in RPBE, 25% in BEEF-vdW and 30% in r²SCAN+rVV10. Those on a lattice site were off by 0.70 eV (50%) and 0.75 eV (79%), against measurements that we had marked beforehand as weak.", "In random samples, the differences between a case's states and tops moved by a mean 0.01 eV (1% of their mean size) and at most 0.10 eV, in 174 cases, with two more k-points each way in rev-vdW-DF2. Lone atoms' formation energies then moved by a mean 0.01 eV (1% of their mean size) and at most 0.14 eV, in 171 cases. The Bader charges' grid wasn't tested.", "Our DFT code, a second code with its own datasets, differed on the energies between states and tops by a mean 0.02 eV (1% of their mean size) and at most 0.14 eV, in 122 cases, and in r²SCAN+rVV10 by a mean 0.02 eV (1% of their mean size) and at most 0.15 eV, in 122 cases. It didn't repeat the formation energies.", "On lattice sites, a larger slab moved those differences in rev-vdW-DF2 by a mean 0.11 eV (13% of their mean size) and at most 0.53 eV, in 18 cases, and the formation energies by a mean 0.09 eV (5% of their mean size) and at most 0.59 eV, in 20 cases.", "Between the atoms, a larger slab moved those differences in rev-vdW-DF2 by a mean 0.08 eV (4% of their mean size) and at most 0.37 eV, in 9 cases, and the formation energies by a mean 0.05 eV (4% of their mean size) and at most 0.20 eV, in 9 cases.", "With three times the starts, on the same potential, 1 of 119 states and 1 of 15 tops were new or over 0.05 eV lower."], "sites": [{"site_under_the_outermost_atoms_Å": 0.0, "the_guest_lies": "in the site", "formation_energy_eV": {"rev-vdW-DF2": 0.88, "RPBE": 0.61, "BEEF-vdW": 0.6, "r²SCAN+rVV10": 0.85, "range": "0.28 eV, 38% of their mean size", "signs": "agree"}, "energy_over_that_at_4.5_Å_eV": {"rev-vdW-DF2": -0.51, "RPBE": -0.78, "BEEF-vdW": -0.87, "r²SCAN+rVV10": -0.72, "range": "0.36 eV, 50% of their mean size", "signs": "agree"}, "in_rev-vdW-DF2": {"move_off_the_site_Å": 0.23, "height_over_the_clean_face's_outermost_atoms_Å": 0.13, "nearest_neighbours_Å": {"Si": [2.3, 2.75], "Mo": [2.71, 2.71, 2.88]}, "bader_charge_e": -0.54, "largest_move_of_a_film_atom_Å": 0.11, "it_and_its_neighbours_Å": "Rh 0.00 0.00 0.13; Si -2.23 -0.55 -0.02; Mo -0.98 -0.19 -2.39; Mo 1.44 -1.86 -1.22; Si 1.47 0.55 -2.13; Mo 0.11 2.54 -1.23"}}, {"site_under_the_outermost_atoms_Å": 0.6, "the_guest_lies": "in the site", "formation_energy_eV": {"rev-vdW-DF2": 0.7, "RPBE": 0.5, "BEEF-vdW": 0.5, "r²SCAN+rVV10": 0.71, "range": "0.21 eV, 35% of their mean size", "signs": "agree"}, "energy_over_that_at_4.5_Å_eV": {"rev-vdW-DF2": -0.69, "RPBE": -0.89, "BEEF-vdW": -0.97, "r²SCAN+rVV10": -0.85, "range": "0.28 eV, 33% of their mean size", "signs": "agree"}, "in_rev-vdW-DF2": {"move_off_the_site_Å": 0.25, "height_over_the_clean_face's_outermost_atoms_Å": -0.36, "nearest_neighbours_Å": {"Si": [2.39, 2.57, 2.57], "Mo": [2.77, 2.78, 2.79]}, "bader_charge_e": -0.57, "largest_move_of_a_film_atom_Å": 0.18, "it_and_its_neighbours_Å": "Rh 0.00 0.00 -0.36; Si 2.32 -0.43 0.02; Si 1.19 0.36 -2.61; Si -1.81 0.61 -2.09; Mo -1.94 -1.79 -1.20; Mo 1.24 -2.10 -1.70; Mo -0.04 2.43 -1.73"}}, {"site_under_the_outermost_atoms_Å": 2.7, "the_guest_lies": "in the site", "formation_energy_eV": {"rev-vdW-DF2": 0.87, "RPBE": 0.85, "BEEF-vdW": 0.94, "r²SCAN+rVV10": 0.97, "range": "0.12 eV, 13% of their mean size", "signs": "agree"}, "energy_over_that_at_4.5_Å_eV": {"rev-vdW-DF2": -0.52, "RPBE": -0.54, "BEEF-vdW": -0.53, "r²SCAN+rVV10": -0.59, "range": "0.07 eV, 13% of their mean size", "signs": "agree"}, "in_rev-vdW-DF2": {"move_off_the_site_Å": 0.2, "height_over_the_clean_face's_outermost_atoms_Å": -2.55, "nearest_neighbours_Å": {"Si": [2.5, 2.5, 2.59, 2.6, 2.65, 2.74], "Mo": [2.58, 2.68, 2.74, 2.84, 2.92]}, "bader_charge_e": -0.8, "largest_move_of_a_film_atom_Å": 0.26, "it_and_its_neighbours_Å": "Rh 0.00 0.00 -2.55; Si -1.52 -0.48 -0.63; Si 1.05 1.61 -0.94; Mo 2.50 -0.61 -2.37; Si -0.06 2.20 -3.91; Si -1.80 -1.71 -3.32; Si 1.00 -0.74 -0.21; Mo -1.49 2.02 -1.59; Si 1.19 -2.03 -3.94; Mo -0.09 -2.59 -1.65; Mo -1.88 0.60 -4.59; Mo 1.31 0.32 -5.14"}}, {"site_under_the_outermost_atoms_Å": 4.5, "the_guest_lies": "in the site", "formation_energy_eV": {"rev-vdW-DF2": 1.39, "RPBE": 1.38, "BEEF-vdW": 1.47, "r²SCAN+rVV10": 1.57, "range": "0.19 eV, 13% of their mean size", "signs": "agree"}, "in_rev-vdW-DF2": {"move_off_the_site_Å": 0.04, "height_over_the_clean_face's_outermost_atoms_Å": -4.53, "nearest_neighbours_Å": {"Si": [2.47, 2.49, 2.5, 2.62, 2.65], "Mo": [2.67, 2.69, 2.72, 2.72, 2.79]}, "bader_charge_e": -0.82, "largest_move_of_a_film_atom_Å": 0.16, "it_and_its_neighbours_Å": "Rh 0.00 0.00 -4.53; Si -1.09 -1.46 -6.20; Si 1.00 0.36 -2.28; Si -0.07 -2.25 -3.45; Si -1.31 2.00 -3.46; Si 1.30 0.48 -6.78; Mo 2.54 0.80 -4.55; Mo -2.57 0.53 -5.15; Mo -1.51 -0.39 -2.30; Mo 1.42 -2.01 -5.69; Mo 0.02 2.52 -5.71"}}], "run_times": ["rev-vdW-DF2 single points on a crystal at several volumes in VASP, 3 runs (1 to 9 atoms): 361 to 502 s each on 16 vCPUs (AMD EPYC, Intel Xeon).", "RPBE single points on a crystal at several volumes in VASP, 3 runs (1 to 9 atoms): 23 to 166 s each on 16 vCPUs (AMD EPYC, Intel Xeon).", "BEEF-vdW single points on a crystal at several volumes in VASP, 3 runs (1 to 9 atoms): 242 to 733 s each on 16 vCPUs (AMD EPYC, Intel Xeon).", "r²SCAN+rVV10 single points on a crystal at several volumes in VASP, 3 runs (1 to 9 atoms): 82 to 584 s each on 16 vCPUs (AMD EPYC).", "a search with the learned potential PET-MAD, 5 runs (58 atoms): 45 to 83 s each on 16 vCPUs (AMD EPYC).", "rev-vdW-DF2 relaxation of a slab in VASP, with the learned potential PET-MAD choosing the steps, 8 runs (58 atoms): 481 to 1,285 s each on 16 vCPUs (AMD EPYC, Intel Xeon).", "rev-vdW-DF2 single point on a slab in VASP, with Bader's charges by critic2, 5 runs (58 atoms): 352 to 686 s each on 16 vCPUs (AMD EPYC, Intel Xeon).", "RPBE, BEEF-vdW and r²SCAN+rVV10 single points on a slab in VASP, 5 runs (58 atoms): 1,466 to 2,684 s each on 16 vCPUs (AMD EPYC, Intel Xeon).", "rev-vdW-DF2 test for spin in VASP, 5 runs (58 atoms): 818 to 1,160 s each on 16 vCPUs (AMD EPYC, Intel Xeon)."]}